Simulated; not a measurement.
{"material": "amorphous Lu₀.₈Si₀.₂O₀.₉₇N₀.₄₂ on GaN", "family": "amorphous insulators on GaN and silicon carbide", "design": {"channel": "GaN", "host": "Lu", "guest": "Si", "share": 0.2, "nitrogen": 0.3}, "what": "one cell of amorphous Lu₀.₈Si₀.₂O₀.₉₇N₀.₄₂", "formula": "Lu35N19O42Si9", "method": "Quenched from the melt with the learned potential PET-MAD, which also gave the vibrations, and relaxed with its cell in r²SCAN (our DFT code). The gap with vibrations is from one snapshot, so its difference from the gap at rest is noisy. A gap is at Γ. It passes over one filled level for every 20 anions, and up to as many empty ones that are spread over fewer than ten atoms. The optical permittivity is from r²SCAN in VASP.", "check_against_measurements": {"summary": "Barriers for holes were compared with 18 photoemission values from three groups, mostly of simple oxides on GaN. A change of insulator within one group's values was 0.63 eV off, against 1.03 eV for predicting no change, but among the metal oxides alone it was hardly better than predicting no change. Barriers for electrons failed the same check (1.6 eV off, no better than no change), and oxynitrides, the interface's own dipole and the other properties are unchecked.", "properties": {"barrier for holes": {"bar": "missed, with an error in a change of 0.63 eV, where 0.5 was allowed and predicting no change gives 1.03", "least_change_taken_as_resolved": "0.65 eV"}}, "failed": {"barrier for electrons": "an error in a change of 1.63 eV, against a bar of 0.50 and 1.60 for predicting no change"}}, "known_limit": "Against 12 measured cases on GaN and SiC, ten of this method's conduction edges were within about 0.8 eV, as often high as low. MgO's was about 3 eV too low, and that of an oxide of Al and Ti 1.5 eV too high. So a change in the barrier for electrons between insulators was no better than predicting none.", "caveats": ["By our own rule, a cell is partly crystallised if its cations' strongest Bragg peak is over half a perfect crystal's. Glassy ones have 0.15 to 0.4 of it, and some lie between.", "The hybrid's gaps of these glasses can miss those of real films by about 2 eV either way. Silica's is 9.9 eV against a measured 8.9 (Afanas'ev and Stesmans, 2000), and MgO's barriers on GaN are 2.3 eV for holes and 0.1 for electrons, against a measured 1.2 and 2.8 (Supardan and colleagues, 2019)."], "quench_ps": 14.1, "partly_crystallised": false, "density_g_cm3": 8.517, "optical_permittivity_zz": 4.144, "gap_ev": {"r2scan": 2.723, "hse06": 3.586, "dielectric_dependent_pbe0": 4.245, "dielectric_dependent_pbe0_with_vibrations": 3.997}, "cations": {"Lu": {"anions_around": 6.029, "median_bond_angstrom": 2.262}, "Si": {"anions_around": 4.0, "median_bond_angstrom": 1.698}}, "largest_force_left_ev_angstrom": 0.052, "structure_from_learned_potential": {"lattice_angstrom": [[11.241, 0.0, 0.0], [0.0, 11.241, 0.0], [0.0, 0.0, 11.241]], "sites_fractional": [["O", 0.0202, 0.7249, 0.7819], ["Si", 0.9679, 0.7898, 0.6583], ["O", 0.756, 0.2046, 0.3972], ["O", 0.2905, 0.343, 0.1341], ["O", 0.8548, 0.0995, 0.9223], ["O", 0.2987, 0.8397, 0.7426], ["Lu", 0.5574, 0.5499, 0.7974], ["Lu", 0.7684, 0.8483, 0.0989], ["Lu", 0.4256, 0.4266, 0.2748], ["Lu", 0.2482, 0.0033, 0.831], ["Lu", 0.9587, 0.0505, 0.7449], ["Lu", 0.2453, 0.6899, 0.203], ["Lu", 0.1332, 0.0211, 0.5074], ["N", 0.4651, 0.0458, 0.186], ["O", 0.8545, 0.9229, 0.3401], ["O", 0.0751, 0.9695, 0.9051], ["Lu", 0.5583, 0.6393, 0.1316], ["N", 0.4083, 0.9476, 0.9613], ["O", 0.9467, 0.5908, 0.3189], ["Lu", 0.0486, 0.7771, 0.9724], ["O", 0.3828, 0.5677, 0.1445], ["O", 0.9806, 0.1167, 0.2342], ["Lu", 0.6604, 0.3455, 0.0506], ["Lu", 0.5582, 0.615, 0.5052], ["O", 0.4003, 0.4693, 0.8718], ["O", 0.5526, 0.7214, 0.8812], ["N", 0.3283, 0.1804, 0.8669], ["Si", 0.7219, 0.1076, 0.9867], ["O", 0.7521, 0.6646, 0.1459], ["Si", 0.3136, 0.4659, 0.5778], ["Lu", 0.4389, 0.3051, 0.769], ["Lu", 0.264, 0.0113, 0.2617], ["O", 0.6284, 0.5174, 0.9835], ["Lu", 0.6908, 0.8171, 0.764], ["O", 0.8318, 0.7727, 0.9399], ["O", 0.3361, 0.8396, 0.2481], ["N", 0.6365, 0.2058, 0.907], ["O", 0.9609, 0.0938, 0.534], ["Lu", 0.7803, 0.0182, 0.5207], ["O", 0.856, 0.5055, 0.7481], ["Si", 0.5008, 0.0259, 0.5647], ["N", 0.3661, 0.9982, 0.4852], ["Si", 0.9886, 0.4044, 0.9914], ["Lu", 0.6365, 0.297, 0.5438], ["O", 0.2103, 0.1628, 0.3752], ["Si", 0.512, 0.951, 0.0736], ["N", 0.4915, 0.1655, 0.6307], ["Lu", 0.5918, 0.1613, 0.2793], ["N", 0.8561, 0.8918, 0.6737], ["N", 0.6799, 0.6519, 0.6613], ["Lu", 0.017, 0.0958, 0.0412], ["N", 0.7657, 0.4655, 0.5113], ["O", 0.9198, 0.6597, 0.5837], ["Lu", 0.0536, 0.5376, 0.7357], ["N", 0.2214, 0.6893, 0.9944], ["O", 0.0507, 0.7273, 0.1775], ["O", 0.4472, 0.5166, 0.6171], ["N", 0.5694, 0.5689, 0.3143], ["N", 0.296, 0.4304, 0.4285], ["N", 0.5789, 0.9431, 0.6684], ["Lu", 0.3477, 0.2244, 0.4947], ["N", 0.6486, 0.9759, 0.9928], ["N", 0.0993, 0.4159, 0.8886], ["O", 0.1354, 0.506, 0.2216], ["O", 0.9435, 0.9322, 0.1217], ["O", 0.5042, 0.2806, 0.3983], ["Lu", 0.4815, 0.8776, 0.353], ["Lu", 0.864, 0.261, 0.2552], ["Lu", 0.264, 0.4924, 0.9984], ["Lu", 0.3711, 0.1878, 0.0589], ["N", 0.2944, 0.3358, 0.6494], ["O", 0.7636, 0.1848, 0.6314], ["Lu", 0.1106, 0.497, 0.4292], ["Lu", 0.8039, 0.5894, 0.972], ["O", 0.7407, 0.163, 0.1243], ["Lu", 0.3706, 0.7678, 0.8961], ["O", 0.1977, 0.117, 0.1172], ["Lu", 0.0165, 0.77, 0.3966], ["O", 0.0018, 0.3372, 0.3637], ["O", 0.5658, 0.8319, 0.1522], ["O", 0.5963, 0.0195, 0.4395], ["Lu", 0.5276, 0.0555, 0.8218], ["Si", 0.9689, 0.9752, 0.2644], ["O", 0.2197, 0.5755, 0.6185], ["Lu", 0.7812, 0.2966, 0.792], ["N", 0.0958, 0.9318, 0.327], ["Si", 0.0171, 0.586, 0.1886], ["O", 0.009, 0.2943, 0.0889], ["O", 0.1765, 0.6783, 0.3976], ["O", 0.518, 0.2942, 0.1554], ["O", 0.7613, 0.4018, 0.1987], ["Lu", 0.154, 0.2724, 0.7581], ["O", 0.053, 0.4093, 0.5962], ["O", 0.9611, 0.2406, 0.7407], ["O", 0.6216, 0.3803, 0.724], ["Lu", 0.9234, 0.2833, 0.5402], ["Lu", 0.7598, 0.5366, 0.3179], ["Lu", 0.2685, 0.7609, 0.5687], ["N", 0.0805, 0.8403, 0.5707], ["N", 0.9701, 0.5431, 0.0551], ["O", 0.8463, 0.3819, 0.9525], ["Si", 0.7985, 0.5658, 0.6236], ["O", 0.1462, 0.0865, 0.6937], ["O", 0.4409, 0.752, 0.484], ["Lu", 0.1452, 0.2813, 0.237]]}, "structure_after_r2scan": {"lattice_angstrom": [[11.371, -0.169, -0.022], [-0.169, 11.531, 0.051], [-0.022, 0.051, 10.88]], "sites_fractional": [["O", 0.0182, 0.7292, 0.7842], ["Si", 0.9645, 0.7953, 0.6595], ["O", 0.7539, 0.2169, 0.4006], ["O", 0.2955, 0.3459, 0.1388], ["O", 0.8643, 0.1011, 0.934], ["O", 0.302, 0.8472, 0.7328], ["Lu", 0.5493, 0.5454, 0.797], ["Lu", 0.7751, 0.8426, 0.1018], ["Lu", 0.4279, 0.426, 0.2769], ["Lu", 0.263, 0.0239, 0.8027], ["Lu", 0.9625, 0.0502, 0.7514], ["Lu", 0.2493, 0.6891, 0.2007], ["Lu", 0.1012, 0.0272, 0.4991], ["N", 0.4728, 0.0414, 0.188], ["O", 0.8534, 0.8896, 0.2963], ["O", 0.0919, 0.9782, 0.8904], ["Lu", 0.5611, 0.6377, 0.1199], ["N", 0.4212, 0.9614, 0.949], ["O", 0.9527, 0.5842, 0.3216], ["Lu", 0.0592, 0.7904, 0.969], ["O", 0.3848, 0.5705, 0.147], ["O", 0.965, 0.1011, 0.2237], ["Lu", 0.6605, 0.3438, 0.0532], ["Lu", 0.5604, 0.622, 0.5006], ["O", 0.4013, 0.4593, 0.879], ["O", 0.5426, 0.7137, 0.885], ["N", 0.2903, 0.1992, 0.8826], ["Si", 0.7309, 0.108, 0.9946], ["O", 0.752, 0.6616, 0.1475], ["Si", 0.3149, 0.4667, 0.575], ["Lu", 0.4293, 0.2952, 0.7846], ["Lu", 0.2682, 0.0058, 0.2795], ["O", 0.6339, 0.5127, 0.9794], ["Lu", 0.6949, 0.8092, 0.7708], ["O", 0.8217, 0.7675, 0.9322], ["O", 0.3343, 0.8407, 0.2449], ["N", 0.6462, 0.2015, 0.9097], ["O", 0.938, 0.0941, 0.5367], ["Lu", 0.755, 0.026, 0.5463], ["O", 0.8593, 0.5168, 0.7587], ["Si", 0.4879, 0.012, 0.5677], ["N", 0.3624, 0.9769, 0.4777], ["Si", 0.9881, 0.4027, 0.9961], ["Lu", 0.6398, 0.3172, 0.5399], ["O", 0.2059, 0.1584, 0.3877], ["Si", 0.5204, 0.955, 0.0707], ["N", 0.452, 0.1303, 0.6594], ["Lu", 0.5911, 0.1654, 0.2861], ["N", 0.856, 0.8936, 0.6819], ["N", 0.6824, 0.6483, 0.6643], ["Lu", 0.04, 0.1007, 0.0356], ["N", 0.7759, 0.463, 0.5197], ["O", 0.9152, 0.6679, 0.5817], ["Lu", 0.0602, 0.5481, 0.7396], ["N", 0.2246, 0.6932, 0.9885], ["O", 0.0535, 0.7229, 0.1729], ["O", 0.4482, 0.5202, 0.6086], ["N", 0.5749, 0.5597, 0.3127], ["N", 0.2888, 0.425, 0.4235], ["N", 0.5931, 0.9405, 0.661], ["Lu", 0.3409, 0.2181, 0.5082], ["N", 0.6606, 0.9754, 0.9977], ["N", 0.0973, 0.4233, 0.8906], ["O", 0.139, 0.5098, 0.2167], ["O", 0.965, 0.9246, 0.0934], ["O", 0.4975, 0.2782, 0.4118], ["Lu", 0.489, 0.8787, 0.3388], ["Lu", 0.8699, 0.2554, 0.2512], ["Lu", 0.265, 0.4909, 0.0024], ["Lu", 0.3664, 0.1861, 0.066], ["N", 0.2996, 0.3407, 0.6542], ["O", 0.7415, 0.1887, 0.6375], ["Lu", 0.1117, 0.5006, 0.4329], ["Lu", 0.8089, 0.5862, 0.9608], ["O", 0.7348, 0.1642, 0.1347], ["Lu", 0.3713, 0.7821, 0.8931], ["O", 0.2031, 0.1213, 0.139], ["Lu", 0.014, 0.7656, 0.3912], ["O", 0.0066, 0.3323, 0.3679], ["O", 0.563, 0.8291, 0.146], ["O", 0.5861, 0.0292, 0.4416], ["Lu", 0.5518, 0.0496, 0.8179], ["Si", 0.9703, 0.9607, 0.2422], ["O", 0.2245, 0.5735, 0.6151], ["Lu", 0.7776, 0.2997, 0.7932], ["N", 0.0917, 0.93, 0.3196], ["Si", 0.0205, 0.5842, 0.1867], ["O", 0.0175, 0.2936, 0.0939], ["O", 0.1753, 0.6826, 0.3976], ["O", 0.5158, 0.293, 0.1592], ["O", 0.765, 0.3947, 0.2032], ["Lu", 0.1462, 0.2835, 0.7582], ["O", 0.0488, 0.4141, 0.6044], ["O", 0.9537, 0.2371, 0.741], ["O", 0.6118, 0.3771, 0.7279], ["Lu", 0.9187, 0.2864, 0.5419], ["Lu", 0.7641, 0.5343, 0.3117], ["Lu", 0.2725, 0.7815, 0.5513], ["N", 0.075, 0.8465, 0.5684], ["N", 0.9631, 0.536, 0.0578], ["O", 0.8484, 0.3718, 0.9583], ["Si", 0.8021, 0.5696, 0.6279], ["O", 0.1453, 0.1043, 0.6761], ["O", 0.4464, 0.7504, 0.4726], ["Lu", 0.1546, 0.2853, 0.249]]}, "run_times": ["r²SCAN and HSE06 on the channel's crystal in our DFT code (4 atoms): 11 s on 16 vCPUs (Intel Xeon).", "melt, quench and vibrations of the glass with PET-MAD, 6 runs (105 atoms): 986 to 1,504 s each on 4 vCPUs (Intel Xeon).", "r²SCAN relaxation of the glass in our DFT code, 6 runs (105 atoms): 162 to 919 s each on 16 vCPUs (AMD EPYC, Intel Xeon).", "levels of the glass in our DFT code, once with HSE06 and twice with dielectric-dependent PBE0, 6 runs (105 atoms): 546 to 1,003 s each on 16 vCPUs (AMD EPYC, Intel Xeon).", "melt and quench of the insulator on the channel with PET-MAD, 10 runs (288 atoms): 744 to 1,482 s each on 16 vCPUs (AMD EPYC, Intel Xeon).", "r²SCAN relaxation of the stack in our DFT code, 10 runs (378 atoms): 532 to 1,334 s each on 16 vCPUs (AMD EPYC, Intel Xeon)."]}